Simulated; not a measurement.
{"material": "amorphous C₇₃Si₁₉H₈ at 2.901 g/cm³", "family": "covalent amorphous films", "design": {"base": "C", "second": "Si", "second_percent": 19, "third": "H", "third_percent": 8, "fourth": null, "fourth_percent": 0, "packing": 102}, "nominal_atomic_percent": {"C": 73.0, "H": 8.0, "Si": 19.0}, "method": "One cell of this glass, which learned potentials quenched from the melt and DFT then relaxed. One cell's values scatter about the glass's. Springs hindered gas molecules from forming while it was hot, and where there is Si they also hinder any O from bonding to C or H. The density is an input. So fast a quench leaves far more dangling bonds than a real film has, and the composition may really crystallise or unmix. VASP then calculated the cells in r²SCAN+rVV10 at one k-point, without spin. A cell counts as relaxed if no force is over 0.15 eV/Å. A learned potential proposes how the ions follow a strain or a field, and directions in which it slides are pinned. That can leave one cell's modulus a fifth too high. The moduli are Voigt's averages, an upper bound. Neighbours are counted within 0.4 Å of the sum of their covalent radii but not across four-membered rings, and their means are over the atoms other than hydrogen. The mean bond length averages each kind of bond's median, and leaves out bonds to hydrogen. The formation energy is from the elements' crystals and molecules, whose runs had their own cutoff and k-meshes, with no correction. The electrons' responses are plain r²SCAN's. The spectrum is of independent electrons on a finer mesh, with the empty bands raised by HSE06's shift. The index is at 633 nm, from ε∞ in a finite field, with that spectrum's dispersion. A defect's absorption can pull a cell's index below √ε∞.", "check_against_measurements": {"summary": "Against measurements on deposited films, at their measured densities, this method's mean error, and its root-mean-square error in a change, were: Young's modulus 15% high and 31% (9 cases, and 4 with no value); index 31% high and 76% (10 cases, and 7 with no value); dielectric constant κ 4% low and 23% (13 cases, and 1 with no value). Over amorphous materials of all sorts, they were 1% high and 2% for 50 bond lengths, and 1% high and 13% for 53 coordination numbers. The index did no better than predicting no change. No formation energy or thermal conductivity was compared.", "properties": {"Young's modulus": {"bar": "missed, with an error in a change of 31%, against a bar of 22% and 143% for predicting no change", "least_change_taken_as_resolved": "37%"}, "dielectric constant κ": {"bar": "missed, with an error in a change of 23%, against a bar of 15% and 40% for predicting no change", "least_change_taken_as_resolved": "27%"}, "mean bond length": {"bar": "missed, with an error in a change of 2.7% among films, against a bar of 2% and 22% for predicting no change", "least_change_taken_as_resolved": "4%"}, "mean coordination number": {"bar": "missed, with an error in a change of 13% (15% among films), against a bar of 10% and 69% for predicting no change", "least_change_taken_as_resolved": "17%"}}, "failed": {"refractive index": "an error in a change of 76%, against a bar of 3.5% and 18% for predicting no change"}}, "atoms_in_the_cell": {"C": 76, "H": 8, "Si": 20}, "density_g_per_cm3": 2.901, "youngs_modulus_gpa": 377.165, "mean_coordination": 3.688, "mean_bond_length_angstrom": 1.691, "formation_energy_ev_per_atom": 0.487, "pressure_gpa": 14.692, "bulk_modulus_gpa": 240.532, "shear_modulus_gpa": 152.247, "electronic_dielectric_constant": 14.223, "hse06_gap_between_levels_at_gamma_ev": 0.773, "failures": ["It gave no ions' response. The learned potential, which proposes the ions' moves, kept sliding into other minima."], "structure_from_the_learned_potential": {"cubic_cell_side_angstrom": 9.468, "positions_angstrom": {"C": [[7.385, 4.894, 0.19], [6.391, 5.892, 9.18], [8.234, 8.797, 3.432], [8.942, 0.813, 3.563], [4.568, 1.331, 0.836], [0.401, 1.159, 5.83], [0.705, 7.536, 1.177], [8.587, 3.391, 8.32], [4.944, 6.339, 5.236], [5.691, 2.326, 1.001], [3.945, 5.122, 3.365], [1.626, 9.28, 2.6], [8.818, 7.023, 7.92], [5.328, 3.712, 1.414], [0.519, 3.516, 6.076], [3.909, 1.572, 3.904], [9.094, 7.646, 5.169], [7.43, 7.346, 1.461], [6.428, 0.066, 0.034], [2.826, 8.613, 0.538], [4.574, 4.256, 7.639], [9.111, 6.134, 5.543], [1.05, 0.938, 3.415], [1.782, 7.796, 0.107], [0.353, 9.424, 6.758], [6.711, 8.272, 8.74], [3.071, 2.123, 2.644], [8.095, 8.237, 8.092], [2.241, 5.89, 5.597], [5.628, 8.26, 7.552], [4.042, 6.251, 2.278], [1.525, 2.138, 2.623], [3.534, 5.757, 0.9], [1.923, 7.279, 8.259], [1.052, 7.921, 2.656], [8.644, 6.342, 3.36], [6.426, 4.316, 2.307], [4.026, 7.385, 4.778], [6.711, 7.149, 0.259], [6.554, 1.526, 2.056], [8.229, 6.145, 2.016], [6.89, 0.208, 1.481], [1.969, 8.294, 5.448], [4.986, 5.16, 4.396], [3.644, 0.192, 4.343], [3.282, 7.117, 7.74], [7.401, 4.969, 1.656], [0.174, 4.397, 8.285], [2.709, 7.191, 5.161], [2.622, 0.022, 1.634], [0.686, 8.166, 6.143], [2.46, 0.027, 5.056], [0.915, 4.562, 6.979], [7.653, 8.389, 4.948], [9.267, 7.703, 3.607], [4.025, 8.72, 9.299], [1.58, 1.158, 4.916], [0.561, 2.252, 6.82], [8.857, 2.224, 7.7], [3.417, 1.205, 1.583], [4.964, 0.206, 0.174], [0.919, 5.894, 6.349], [8.803, 5.422, 4.326], [6.868, 1.22, 8.654], [8.622, 9.374, 7.584], [0.19, 6.117, 1.24], [7.378, 3.563, 9.039], [0.772, 7.075, 7.286], [4.3, 7.946, 8.17], [8.108, 1.122, 7.96], [6.604, 2.442, 9.315], [4.485, 8.575, 4.252], [7.475, 8.611, 2.132], [1.041, 4.957, 1.63], [2.462, 4.723, 1.137], [8.665, 1.49, 4.918]], "H": [[1.971, 4.369, 7.256], [1.795, 7.183, 2.968], [9.334, 8.177, 0.89], [5.083, 6.576, 2.215], [5.435, 8.608, 3.733], [3.158, 6.598, 0.383], [3.477, 7.136, 2.534], [1.215, 0.139, 7.459]], "Si": [[5.638, 0.811, 7.167], [0.657, 3.754, 2.959], [3.681, 3.769, 2.194], [1.436, 3.735, 9.46], [6.387, 3.825, 6.923], [6.359, 3.924, 4.15], [8.658, 3.511, 4.756], [7.053, 0.7, 5.353], [0.766, 1.713, 0.865], [1.958, 1.838, 8.211], [6.323, 7.36, 5.968], [8.357, 2.012, 2.21], [7.679, 5.851, 6.796], [2.386, 4.566, 4.362], [3.957, 2.481, 7.264], [8.9, 5.75, 9.129], [4.872, 4.913, 9.383], [2.901, 2.515, 5.198], [3.81, 5.682, 6.679], [5.765, 1.756, 3.792]]}}, "structure_relaxed_by_dft": {"cubic_cell_side_angstrom": 9.468, "positions_angstrom": {"C": [[7.392, 4.869, 0.208], [6.428, 5.894, 9.118], [8.21, 8.805, 3.443], [8.91, 0.852, 3.596], [4.598, 1.315, 0.863], [0.423, 1.144, 5.86], [0.687, 7.522, 1.162], [8.567, 3.396, 8.275], [4.957, 6.33, 5.181], [5.7, 2.328, 1.008], [3.928, 5.142, 3.342], [1.47, 9.367, 2.476], [8.842, 7.04, 7.927], [5.322, 3.728, 1.395], [0.642, 3.501, 6.077], [3.908, 1.586, 3.909], [9.09, 7.645, 5.176], [7.415, 7.341, 1.455], [6.444, 0.07, 0.022], [2.858, 8.59, 0.572], [4.569, 4.237, 7.629], [9.111, 6.123, 5.56], [1.015, 0.976, 3.431], [1.789, 7.785, 0.117], [0.385, 9.414, 6.766], [6.728, 8.277, 8.734], [3.086, 2.116, 2.661], [8.115, 8.233, 8.099], [2.236, 5.88, 5.599], [5.642, 8.281, 7.539], [4.027, 6.272, 2.276], [1.532, 2.191, 2.631], [3.55, 5.764, 0.894], [1.932, 7.288, 8.266], [1.007, 7.957, 2.617], [8.653, 6.341, 3.357], [6.371, 4.363, 2.303], [4.013, 7.361, 4.725], [6.718, 7.15, 0.25], [6.594, 1.559, 2.035], [8.226, 6.147, 2.012], [6.925, 0.228, 1.459], [1.961, 8.271, 5.421], [4.967, 5.142, 4.357], [3.648, 0.189, 4.342], [3.293, 7.148, 7.728], [7.367, 4.988, 1.667], [0.155, 4.388, 8.262], [2.699, 7.168, 5.126], [2.665, 0.013, 1.649], [0.688, 8.152, 6.139], [2.45, 0.007, 5.021], [0.965, 4.557, 7.015], [7.637, 8.381, 4.941], [9.251, 7.71, 3.597], [4.057, 8.7, 9.328], [1.572, 1.139, 4.908], [0.586, 2.234, 6.851], [8.84, 2.24, 7.648], [3.453, 1.17, 1.632], [4.986, 0.202, 0.19], [0.926, 5.886, 6.368], [8.847, 5.409, 4.321], [6.872, 1.227, 8.633], [8.642, 9.373, 7.585], [0.17, 6.104, 1.225], [7.389, 3.548, 9.054], [0.784, 7.073, 7.293], [4.322, 7.944, 8.183], [8.102, 1.121, 7.928], [6.599, 2.446, 9.298], [4.482, 8.566, 4.235], [7.481, 8.633, 2.115], [1.014, 4.915, 1.596], [2.48, 4.727, 1.083], [8.669, 1.499, 4.972]], "H": [[2.022, 4.419, 7.337], [1.825, 7.319, 2.964], [9.306, 8.144, 0.857], [5.069, 6.606, 2.239], [5.451, 8.605, 3.745], [3.187, 6.609, 0.369], [3.443, 7.159, 2.496], [1.251, 0.086, 7.459]], "Si": [[5.625, 0.8, 7.142], [0.698, 3.805, 3.007], [3.664, 3.768, 2.173], [1.368, 3.74, 0.061], [6.328, 3.85, 6.835], [6.365, 3.892, 4.171], [8.689, 3.497, 4.82], [7.054, 0.694, 5.352], [0.765, 1.408, 1.002], [1.887, 1.827, 8.361], [6.32, 7.365, 5.933], [8.373, 2.131, 2.3], [7.635, 5.849, 6.837], [2.386, 4.561, 4.371], [3.886, 2.445, 7.299], [8.894, 5.736, 9.123], [4.889, 4.931, 9.367], [2.854, 2.527, 5.21], [3.795, 5.698, 6.675], [5.765, 1.745, 3.749]]}}, "run_times": ["melt and quenches on learned NEPs in LAMMPS, and an anneal on PET-MAD-S 1.6, 6 runs (104 to 109 atoms): 6,170 to 9,405 s each on 4 vCPUs (AMD EPYC).", "r²SCAN+rVV10 relaxation in VASP, 5 runs (104 to 109 atoms): 436 to 913 s each on 16 vCPUs (AMD EPYC).", "r²SCAN response to a field in VASP, 3 runs (104 atoms): 1,032 to 3,889 s each on 16 vCPUs (AMD EPYC).", "r²SCAN+rVV10 force constants in VASP, 2 runs (104 atoms): 482 to 680 s each on 16 vCPUs (AMD EPYC).", "r²SCAN+rVV10 elastic constants in VASP, 5 runs (104 to 109 atoms): 468 to 1,003 s each on 16 vCPUs (AMD EPYC).", "HSE06 levels in VASP, 4 runs (104 to 109 atoms): 67 to 187 s each on 16 vCPUs (AMD EPYC).", "r²SCAN optical spectrum in VASP, 4 runs (104 to 109 atoms): 290 to 433 s each on 16 vCPUs (AMD EPYC).", "r²SCAN+rVV10 force constants in VASP, with no result: 466 s on 16 vCPUs (AMD EPYC).", "a step, with no result: 7,709 s on 16 vCPUs (AMD EPYC).", "r²SCAN response to a field in VASP, with no result: 45 s on 16 vCPUs (AMD EPYC)."]}